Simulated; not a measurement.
{"film": "amorphous In–Ga–Zn oxide (In:Ga:Zn = 3:2:1)", "defect": "one added H", "series": "Added H atoms in amorphous In–Ga–Zn oxide (In:Ga:Zn = 3:2:1), from site to site", "method": "Plane-wave PAW DFT in our DFT code, at the one k-point (¼, ¼, ¼) and at the film's own fixed lattice. r²SCAN found the structures, with the middle of a smooth cutoff at 330 eV in the searches and then at 540 eV. HSE06, DD-PBE0 and HISS are single points at those structures, at 510 eV. DD-PBE0 has 1/ε∞ = 0.267 of exact exchange, by the film's calculated ε∞, and HISS is a double range-separated hybrid. An even number of electrons was relaxed without spin, and then tested for a lower magnetic state in r²SCAN, but in the hybrids only at saddles with a narrow gap. \"HSE06, relaxed\" is no single point, but has each structure converged again in HSE06. At each charge DFT relaxed starting structures about the site, and for a full shell that stayed there a learned potential proposed more. The lowest form at the site was taken, which needn't be the lowest in the cell. Where hops were searched, it then settled, step by step, into any lower minimum that it reaches with its electrons kept, either over less than 0.2 eV or, if that minimum is no hop away, by a way no higher than its lowest hop. Values are for the settled form unless they say otherwise. H was searched throughout one sphere, of radius 3.5 Å about an O, so its forms lie at different places. At +1 it's a hydroxyl. At −1 it was searched as H⁻ on metal, and separately as a hydroxyl beside two electrons that metals trap within 4.2 Å of the H, and a level takes the lower of those in each method unless it says otherwise. That second search mostly began by drawing two metals together as the O between them made way. It had no learned potential, hops or settling, so how fast its form arises is unknown, and charge 0 wasn't started from it. A formation energy has the Fermi level at the conduction edge, counts O from ½O₂ and H from ½H₂ at rest, and has Kumagai and Oba's correction for a charge's images. A level (q/q′) is the Fermi level at which those charges tie. Levels are counted from the same method's conduction edge in the perfect cell, with its atoms at rest, so a negative one is in the gap and a positive one in the band. That edge is at Γ, from a 2×2×2 mesh. Electrons that spread over more than a quarter of the atoms are the band's, and give no value. Atoms' shares and charges, lengths and harmonic wavenumbers are r²SCAN's. A free energy adds the ideal gas and three modes for each atom that comes or goes, and no other change in the film's vibrations or edges. To see whether the glass itself had relaxed, each full shell's form was undone, with any missing O put back in the best of up to 25 holes. A form one hop away wasn't, and may include such a gain. It's the end of one of the lowest few hops, and others may end lower. In, Ga and Zn count as bonded to O within 2.65, 2.35 and 2.5 Å, and to H within 2.45, 2.2 and 2.25. A bond to O is broken or made if it passes that by 0.15 Å on both sides. Coordinates are in Å from the O, the vacant site, the H or the middle of two H.", "film's_making": "The film is modelled by 8 cubic, periodic and stoichiometric cells of 174 atoms, with no surface and no hydrogen of their own. A learned potential cooled each from a melt, at 10 K/ps from 1,900 to 700 K, at no pressure. r²SCAN relaxed the cells to zero pressure, though a cube keeps a shear stress of about 1 GPa, and aged them: it put a vacancy (neutral, and +2) or a proton at each O, or a hydride beside each metal atom, relaxed, undid that and relaxed again, and kept any form that was over 0.04 eV lower with no O–O or metal–metal bond. A wider search can still find lower ones. A sputtered or ALD film isn't made so, and its structure may differ.", "known_errors": "At 34 sites r²SCAN's search was repeated with twice the effort and another seed. Of their 60 forms, 49 kept their energy within 0.05 eV. Seven came out lower, by up to 0.4 eV (about 30% of r²SCAN's gap), and four higher, by up to 0.75. Forms in five compositions were relaxed again in cells eight times as large, in r²SCAN at the lower cutoff and with no new search. Some bare vacancies then gave their electrons to the band, and fell by 0.4 to 1.5 eV (30% of r²SCAN's gap or more), so the small cell can hold forms that a film wouldn't. They were all three neutral ones whose filled level lay within 0.3 eV of the conduction edge, three of 13 from there to 0.7, and seven of nine at +1 within 0.6, but none of 13 deeper forms. With electrons kept at the defect, 39 levels moved by 0.05 eV (root mean square; 4% of that gap), and 81 formation energies by 0.06, but 20 others, in which more than five atoms move over 0.5 Å, by 0.18 (15%). At the same structures, 16 r²SCAN levels differed in VASP by 0.04 eV, and 40 formation energies by 0.07 (root mean squares; 3 and 5% of the gap). From each method's conduction edge, 29 levels lay on average 0.57 eV higher in r²SCAN than in the RPA with G₀W₀'s edge, and 0.40 higher in HSE06 (19 and 14% of G₀W₀'s gap). DD-PBE0's and HISS's differed from the RPA's by 2 and 5% of it (root mean squares), though their gaps are 17% wider. Those tests were made before the hydroxyl was searched at −1. With about twice the starts its energy stayed within 0.05 eV at 17 of 24 sites, fell at six, by up to 0.3 eV (about 25% of r²SCAN's gap), and rose at one, by 0.4. A site then also starts from the whole cell's other minima, which lowered about one in eight, by a median of 0.3 eV and up to 1.2. Others may be missed by as much. In cells eight times as large, 20 forms with two electrons trapped beside one H were relaxed again too. Five of the nine whose filled level lay over r²SCAN's conduction edge or within 0.3 eV of it gave them to the band, but none of 11 deeper ones. With their electrons kept, their levels moved by 0.05 eV (root mean square; 3% of r²SCAN's gap). With the hydroxyl, 13 r²SCAN levels differed in VASP by 0.02 eV (2% of the gap), and 11 lay on average 0.57 eV over the RPA's, HSE06's 0.36 over, DD-PBE0's 0.04 under and HISS's 0.06 over (19, 12, 1 and 2% of G₀W₀'s gap). The correction for images puts its whole charge at the H, which by a model of two point charges lowers its level by about 0.02 eV.", "lab_check": "We found no measured thermodynamic level or formation energy of this defect in an amorphous film, so those and their trends with composition are unchecked. r²SCAN and HSE06 make H a shallow donor in crystalline ZnO, In₂O₃ and β-Ga₂O₃, as H or muonium is observed to be, while DD-PBE0 and HISS put its (+1/−1) level 0.3 eV under β-Ga₂O₃'s conduction edge. In dense amorphous InGaZnO₄ each method makes the lowest H⁺ stabler than the lowest H⁻ up to the conduction edge, in all eight cells, and in HSE06 no neutral atom was stable at any of 58 sites, as measured carriers and muons imply. A hydroxyl beside two trapped electrons, which was searched after that check, is stabler than the cell's lowest H⁺ at the edge in one of them in DD-PBE0 and HISS, and in none in r²SCAN or HSE06. With no bar set, H⁻'s filled level there (at the 50 or so sites where it stood out from the valence band) was on average 27% shallower in HSE06 than a measured state that grows with H but may be OH's, and 3 to 6% deeper in HISS and DD-PBE0. Five of hydrogen's harmonic wavenumbers in crystalline ZnO and In₂O₃ were 5.3% from measured ones in r²SCAN (root mean square, with the stretches' anharmonicity taken out), which just misses our bar of 5%. HSE06's gap of amorphous InGaZnO₄ is 21% under measured ones, and DD-PBE0's and HISS's are 8 to 9% over.", "cell": {"atoms": "In36 Ga24 Zn12 O102", "side_Å": 12.99, "film's_density_g/cm³": 6.15}, "site": "cell 3, site 141, an O that was chosen at random, apart from its cell's others", "cell's_gap_eV": {"r²SCAN": 1.45, "HSE06": 2.5, "DD-PBE0": 3.36, "HISS": 3.44, "HSE06, relaxed": 2.59}, "calculated_static_permittivity_in_the_correction": 14.0, "charges": [{"charge": "+1", "starting_structures": "61, of which 12 went to another place or bonding", "hydrogen_is": "a hydroxyl", "hydrogen": [{"nearest_O_Å": 0.994, "next_O_Å": 1.68, "between_those_O_Å": 2.64, "nearest_O's_metals": "Ga at 2.02 Å (5 O), In at 2.17 Å (6 O), In at 2.21 Å (6 O)", "Bader_charge_e": 0.62}], "from_the_chosen_site_Å": 2.49, "film's_change": {"furthest_move": "Ga by 0.26 Å"}, "atoms_within_3.5_Å_xyz": "H 0.00 0.00 0.00; O -0.14 0.84 0.50; O 0.43 -1.07 -1.23; Ga 2.15 -0.78 -0.58; O -2.19 -0.52 -1.02; O 2.05 -0.83 1.30; Ga -0.90 -0.32 -2.38; Ga -0.01 2.50 -0.65; In -2.22 0.93 1.10; O -0.58 1.50 -2.21; In 1.24 1.47 2.12; In -1.73 -2.36 0.08; O 0.03 -2.80 1.15; O 0.32 -0.11 3.20; Ga 0.66 -1.82 2.59; O -2.54 -1.15 1.65; O -1.81 2.77 -0.03; O 2.99 0.73 -1.26; O 1.14 3.13 0.69", "H's_wavenumbers_cm⁻¹": [3098, 1130, 961], "formation_energy_eV": {"r²SCAN": -0.52, "HSE06": -0.42, "DD-PBE0": -0.07, "HISS": -0.13, "HSE06, relaxed": -0.38}, "of_which_the_images'_correction_in_r²SCAN_eV": 0.1, "to_add_for_a_free_energy_eV": {"for its H, against 0.05 bar of H₂": {"100 °C": 0.44}}}, {"charge": "0", "searched_without": "any start from the hydroxyl beside trapped electrons, which with one electron may be a form too, and the lowest", "starting_structures": "2, of which 2 gave electrons to the conduction band", "no_form": "r²SCAN found none here, and the hybrids weren't tried."}, {"charge": "−1", "searched_as": "H⁻ on metal", "starting_structures": "45, of which 10 went to another place or bonding and 9 gave electrons to the conduction band", "hydrogen_is": "H on metal", "hydrogen": [{"nearest_O_Å": 2.395, "its_metals": "In at 1.83 Å (5 O), In at 1.90 Å (5 O)", "Bader_charge_e": -0.42}], "from_the_chosen_site_Å": 3.13, "film's_change": {"furthest_move": "O by 1.45 Å", "move_over_0.5_Å": "1 O and 1 Ga", "bonds_broken": "1 In–O and 1 Ga–O", "bonds_made": "1 Ga–O"}, "atoms_within_3.5_Å_xyz": "H 0.00 0.00 0.00; In -1.68 0.73 -0.09; In 1.65 -0.88 0.31; O 2.00 1.01 -0.85; O -1.50 -0.47 1.86; O -0.73 -0.27 -2.31; O 1.33 -0.33 2.43; Zn -0.51 -2.22 -2.00; O 1.42 -2.22 -1.73; In -1.01 -2.48 1.67; Ga -0.31 0.17 3.15; O 1.09 -2.86 0.93; O -1.60 -2.78 -0.43; Ga 1.54 2.79 -0.73; In 1.00 0.54 -3.11; O -2.10 2.20 1.35; O -3.32 -0.19 -1.00; O -1.95 2.54 -1.41", "H's_wavenumbers_cm⁻¹": [1652, 819, 436], "highest_filled_Kohn–Sham_level_with_over_8%_on_H,_where_near_or_over_the_valence_edge_eV": {"r²SCAN": -1.33, "HSE06": -2.26, "DD-PBE0": -3.1, "HISS": -3.15, "HSE06, relaxed": -2.33}, "formation_energy_eV": {"r²SCAN": 1.4, "HSE06": 1.21, "DD-PBE0": 0.83, "HISS": 0.76, "HSE06, relaxed": 1.16}, "of_which_the_images'_correction_in_r²SCAN_eV": 0.1, "a_lower_form_one_hop_away": {"hop": "from H on metal to a hydroxyl", "barrier_in_r²SCAN_eV": 0.79, "formation_energy_eV": {"r²SCAN": 0.99, "HSE06": 0.73, "DD-PBE0": 0.37, "HISS": 0.44, "HSE06, relaxed": 0.66}}, "to_add_for_a_free_energy_eV": {"for its H, against 0.05 bar of H₂": {"100 °C": 0.29}}}, {"charge": "−1", "searched_as": "a hydroxyl beside two trapped electrons", "starting_structures": "93, of which 59 gave electrons to the conduction band, 3 trapped their charge elsewhere in the film and 3 went to another place or bonding", "hydrogen_is": "a hydroxyl", "hydrogen": [{"nearest_O_Å": 0.983, "next_O_Å": 1.81, "between_those_O_Å": 2.74, "nearest_O's_metals": "Ga at 2.04 Å (5 O), In at 2.19 Å (6 O), In at 2.27 Å (4 O)", "Bader_charge_e": 0.61}], "trapped_electrons": {"of_the_highest_filled_level": "In with 4 O has 19% (and gains 0.58 e), In with 5 O has 14% (and gains 0.41 e)", "closest_of_those_metals": "In–In at 2.98 Å, against 3.69 in the perfect film"}, "from_the_chosen_site_Å": 2.49, "film's_change": {"furthest_move": "O by 1.49 Å", "move_over_0.5_Å": "2 O and 1 Ga", "bonds_broken": "1 In–O and 1 Ga–O", "bonds_made": "1 Ga–O"}, "atoms_within_3.5_Å_xyz": "H 0.00 0.00 0.00; O -0.16 0.86 0.44; O 0.55 -1.11 -1.32; O -2.07 -0.65 -1.19; Ga 2.25 -0.80 -0.65; O 2.12 -0.76 1.23; Ga 0.11 2.46 -0.81; Ga -0.77 -0.40 -2.48; In 1.32 1.40 1.97; In -2.36 1.06 0.95; O -0.47 1.43 -2.36; In -1.66 -2.36 0.02; O 0.10 -2.79 1.09; O -2.50 -1.10 1.56; O 0.38 -0.13 3.13; Ga 0.70 -1.86 2.59; O -1.63 2.83 -0.27; O 1.31 3.10 0.50; O 3.09 0.71 -1.32", "H's_wavenumbers_cm⁻¹": [3357, 1017, 889], "trapped_electrons'_Kohn–Sham_level_eV": {"r²SCAN": -0.03, "HSE06": -0.5, "DD-PBE0": -1.25, "HISS": -0.92, "HSE06, relaxed": -0.81}, "formation_energy_eV": {"r²SCAN": 1.14, "HSE06": 0.85, "DD-PBE0": 0.49, "HISS": 0.53, "HSE06, relaxed": 0.77}, "of_which_the_images'_correction_in_r²SCAN_eV": 0.06, "to_add_for_a_free_energy_eV": {"for its H, against 0.05 bar of H₂": {"100 °C": 0.44}}, "relaxed_at_+1,_in_r²SCAN_at_the_lower_cutoff": {"over_the_form_given_at_+1_eV": 0.23, "film's_furthest_atom_from_its_first_place_Å": 0.89}}], "level_(+1/−1)_from_the_conduction_edge_eV": {"r²SCAN": 0.83, "HSE06": 0.63, "DD-PBE0": 0.28, "HISS": 0.33, "HSE06, relaxed": 0.58}, "that_level_with_each_form_at_−1_eV": {"searched as H⁻ on metal": {"r²SCAN": 0.96, "HSE06": 0.81, "DD-PBE0": 0.45, "HISS": 0.44, "HSE06, relaxed": 0.77}, "searched as a hydroxyl beside two trapped electrons": {"r²SCAN": 0.83, "HSE06": 0.63, "DD-PBE0": 0.28, "HISS": 0.33, "HSE06, relaxed": 0.58}}, "that_level_with_the_lower_forms_one_hop_away_eV": {"r²SCAN": 0.76, "HSE06": 0.57, "DD-PBE0": 0.22, "HISS": 0.29, "HSE06, relaxed": 0.52}, "stable_charge_at_the_conduction_edge,_before_any_hop": {"r²SCAN": "+1", "HSE06": "+1", "DD-PBE0": "+1", "HISS": "+1", "HSE06, relaxed": "+1"}, "those_methods_agree_on_it": true, "notes": ["In the first form at −1, the film doesn't go back once the defect is undone, but in r²SCAN stays 0.19 eV over where it began.", "In the second form at −1, in r²SCAN, the highest filled level lies over the conduction edge or within 0.3 eV of it, so in a larger cell the band may take its electrons.", "In the second form at −1, the film doesn't go back once the defect is undone, but in r²SCAN stays 0.19 eV over where it began."], "note_on_the_runs": "A run of rough relaxations has up to four, with the time of all and the steps of the longest.", "run_times": ["rough r²SCAN relaxations of a search, in our DFT code, 31 runs (174 to 175 atoms): 52 to 584 s each on 8 vCPUs (AMD EPYC).", "relaxations with a learned potential, and not DFT, 2 runs (175 atoms): 7 to 8 s each on one shared H100.", "r²SCAN relaxation and single point, in our DFT code, 6 runs (174 to 175 atoms): 190 to 1,755 s each on 8 vCPUs (AMD EPYC, Intel Xeon).", "single points in HSE06, DD-PBE0, HISS, with the search for lower states, in our DFT code, 2 runs (175 atoms): 744 to 1,231 s each on 16 vCPUs (AMD EPYC, Intel Xeon).", "HSE06 relaxation and single point, in our DFT code (175 atoms): 704 s on 16 vCPUs (Intel Xeon).", "r²SCAN force constants by finite differences, in our DFT code, 3 runs (175 atoms): 172 to 853 s each on 8 vCPUs (AMD EPYC, Intel Xeon).", "rough r²SCAN relaxations of a search, in our DFT code, 28 runs (174 to 175 atoms): 162 to 4,695 s each on 4 vCPUs (AMD EPYC, Intel Xeon).", "HSE06 relaxation and single point, in our DFT code, 2 runs (175 atoms): 25 to 27 s each on one H100.", "the molecule H₂ in each method, in our DFT code (2 atoms): 179 s on 8 vCPUs (AMD EPYC).", "single points in HSE06, DD-PBE0, HISS, with the search for lower states, in our DFT code (175 atoms): 41 s on one H100.", "single points in HSE06, DD-PBE0, HISS, with the search for lower states, in our DFT code (174 atoms): 47 s on one H200.", "HSE06 relaxation and single point, in our DFT code (174 atoms): 20 s on one H200.", "single points in r²SCAN, HSE06, DD-PBE0, HISS, with the search for lower states, in our DFT code (174 atoms): 126 s on one H200.", "single points in HSE06, with the search for lower states, in our DFT code (174 atoms): 36 s on one H200."]}